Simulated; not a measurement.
{"formula": "InAlP2Se8", "space_group": "P222", "property": "Bader charges", "method": {"name": "r²SCAN+rVV10, with Bader's analysis of the density", "program": "our DFT code", "known_error": "In our tests on over 100 crystals, our DFT code's and VASP's mean charges of an element differed by 0.01 e in the median, and by about 0.3 e at most, in perchlorates, where our DFT code's match a calculation with all the electrons."}, "notes": ["Sites are numbered by element in the order of the structure's list, and are given only where an element's atoms differ by 0.05 e or more.", "A Bader charge is not an oxidation state: in a salt it's usually smaller, and in an alloy it also counts how the atoms share the space.", "Our own script averages the atoms' charges, and gives any maximum of the density on a bond between two like atoms of a non-metal or metalloid to those atoms.", "The remaining notes are on the crystal's structure and ground state.", "The gap in r²SCAN+rVV10 is typically 20 to 30% too narrow, by our tests."], "values": {"mean_charges_e": {"In": 1.13, "Al": 2.24, "P": 0.52, "Se": -0.55}, "charges_of_unlike_sites_e": {"Se1": -0.41, "Se2": -0.69}, "mean_basin_volumes_Å3": {"In": 21.8, "Al": 6.1, "P": 14.9, "Se": 37.3}}, "structure": {"cell": {"a": 6.009, "b": 6.404, "c": 9.333}, "sites": [["In", "1a", 0, 0, 0], ["Al", "1g", 0, 0.5, 0.5], ["P", "1c", 0, 0.5, 0], ["P", "1h", 0.5, 0.5, 0.5], ["Se", "4u", 0.2202, 0.2906, 0.1293], ["Se", "4u", 0.2709, 0.2908, 0.6208]], "relaxed_in": "r²SCAN+rVV10", "starting_structure": "a calculated one, made by putting other elements into a structure from the Materials Project or the Crystallography Open Database and relaxing it with the learned potential PET-OMat"}, "ground_state": {"method": "r²SCAN+rVV10", "program": "our DFT code", "energy_above_hull_meV_per_atom": 81, "magnetic_order": "none"}, "run_times": {"this_property": ["Our DFT code, r²SCAN+rVV10 single point with Bader charges (12 atoms, 96 k-points): 40 s on 4 vCPUs (AMD EPYC)."]}}